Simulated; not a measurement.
{"material": "amorphous Ag₆Te₈₇Se₇", "nominal_atomic_percent": {"Ag": 6.0, "Se": 7.0, "Te": 87.0}, "how_its_cells_were_made": "The learned potential PET-MAD-S 1.6 cooled 6 melts of about 100 atoms (starting temperature 800 K) at 6.1 to 6.6 K/ps, under 1 GPa and with its pressure corrected to DFT's, to 45% of their starting temperature, and then to 300 K in a few ps. VASP, in r²SCAN+rVV10 without spin, then relaxed each glass's atoms and volume at 0 K. The melts were cooled under a load, which was chosen to bring six trial glasses near their measured densities. So fast a quench leaves more disorder than a real glass has, and the composition may really crystallise or unmix.", "cell": "Number 6 of 6. One cell's values scatter about the glass's.", "atoms_in_the_cell": {"Ag": 6, "Se": 7, "Te": 87}, "structure": {"method": "A learned potential's quench, last relaxed in r²SCAN+rVV10 by our DFT code.", "cubic_cell_side_angstrom": 15.119, "positions_angstrom": {"Ag": [[11.66, 12.78, 13.38], [2.99, 3.78, 13.35], [2.97, 6.52, 6.09], [0.88, 12.02, 11.03], [8.93, 3.04, 0.37], [6.18, 5.92, 10.05]], "Se": [[2.13, 2.03, 9.7], [4.33, 11.63, 1.96], [5.65, 6.16, 5.62], [8.87, 0.42, 12.46], [6.58, 12.46, 12.04], [6.84, 8.07, 13.05], [14.76, 2.99, 5.97]], "Te": [[1.52, 5.1, 11.32], [0.73, 8.93, 13.34], [3.42, 2.49, 6.13], [14.15, 5.99, 3.42], [5.85, 0.92, 8.56], [6.12, 12.46, 7.39], [9.34, 12.5, 2.22], [3.44, 7.92, 14.72], [11.65, 8.51, 13.8], [5.35, 11.96, 4.48], [15.06, 6.23, 13.39], [4.48, 3.04, 9.73], [13.91, 13.92, 12.17], [1.71, 14.11, 4.76], [8.74, 8.85, 4.51], [0.38, 11.99, 8.21], [1.12, 10.06, 4.41], [2.38, 7.88, 10.82], [2.49, 0.16, 11.42], [8.43, 13.81, 10.67], [10.34, 11.69, 11.15], [4.34, 5.22, 2.72], [9.14, 5.15, 13.6], [11.99, 3.64, 8.77], [11.26, 11.53, 4.15], [3.16, 8.24, 3.72], [2.16, 13.01, 2.08], [8.92, 4.85, 2.61], [14.45, 8.5, 9.34], [5.2, 6.02, 12.94], [8.7, 9.1, 7.58], [7.17, 4.02, 11.86], [13.81, 10.15, 11.59], [9.44, 15.04, 6.56], [4.81, 1.7, 13.24], [2.69, 11.84, 6.31], [0.12, 0.84, 2.7], [2.44, 5.34, 0.6], [0.29, 6.91, 6.72], [13.06, 4.99, 1.04], [12.77, 9.65, 6.01], [3.54, 10.64, 10.58], [2.14, 12.02, 13.67], [9.46, 14.0, 14.67], [12.31, 3.62, 5.13], [7.09, 6.54, 1.44], [8.13, 9.11, 1.74], [0.36, 8.17, 2.28], [13.54, 13.11, 3.84], [11.81, 10.8, 0.28], [6.26, 2.22, 0.57], [12.84, 5.02, 11.13], [10.68, 1.06, 3.3], [6.77, 2.54, 4.04], [3.95, 6.92, 8.69], [0.39, 2.22, 13.93], [11.47, 7.79, 4.42], [7.74, 8.39, 10.63], [8.21, 11.41, 13.7], [0.23, 14.7, 7.57], [5.64, 9.13, 5.12], [7.24, 5.44, 7.44], [11.56, 5.78, 6.76], [8.22, 14.9, 3.38], [3.31, 14.92, 14.97], [4.95, 9.74, 8.25], [14.65, 14.51, 14.93], [4.4, 10.51, 13.4], [10.29, 7.17, 10.91], [4.29, 13.91, 9.78], [10.89, 6.71, 0.77], [11.08, 1.33, 0.57], [11.6, 8.64, 8.62], [11.95, 12.63, 8.95], [8.04, 2.65, 6.71], [5.83, 14.6, 1.13], [9.37, 3.03, 9.5], [2.2, 4.21, 4.36], [11.32, 3.52, 12.92], [4.52, 0.78, 4.28], [2.1, 2.19, 1.28], [10.79, 0.15, 9.03], [8.85, 11.85, 7.41], [13.73, 1.54, 11.56], [14.39, 11.69, 0.88], [12.96, 14.66, 6.19], [0.14, 4.47, 7.99]]}}, "density": {"method": "The volume that VASP's r²SCAN+rVV10 gave after the learned potential's quench.", "known_error": "It was about 4% under the measured density in 32 chalcogenide glasses and films.", "g_per_cm3": 5.91}, "thermal_conductivity": {"method": "Calculated by the harmonic theory of Allen and Feldman, in r²SCAN+rVV10 without spin, by our plane-wave PAW DFT code. That relaxed the cell's atoms again at its volume, to 0.003 eV/Å, and found its force constants by perturbation theory, at 420 eV and Γ. They were interpolated to 4×4×4 wavevectors. The long-ranged forces of the Born charges are left out in this cell, where the filled and empty levels at that k-point, which may be a defect's, lie within 0.5 eV, and the levels there are smeared by 0.05 eV. A mode's diffusivity sums its couplings to the others by the heat flux, and we gave that sum's delta function a Gaussian's standard deviation of 0.26 meV, which is four spacings of the lower half of the modes. The modes have Bose–Einstein statistics, and the structure is frozen at every temperature. Anharmonicity, the long free paths of sound waves, any electrons' heat and a film's interfaces are left out.", "known_error": "It usually reads low, and it failed its check on changes. For about 35 chalcogenide glasses and films at room temperature, it gave a median of about 0.75 of the measured value, and 0.6 to 1.15 for eight in ten. Most bulk selenides read about 0.7, as did Ge₂Sb₂Te₅, the best-measured film, while one laboratory's films and two Te-rich glasses mostly read high. It followed the changes among bulk Ge–Ga–Se glasses, but among like tellurides it did worse than assuming none. Other temperatures are unchecked, and many such glasses soften or crystallise below 600 K.", "cautions": ["Some of these results are doubtful; see the notes after them."], "at_300_k_w_per_m_k": 0.164, "along_x_y_and_z_at_300_k_w_per_m_k": [0.147, 0.142, 0.203], "by_temperature_w_per_m_k": {"100 K": 0.156, "150 K": 0.161, "200 K": 0.163, "250 K": 0.164, "300 K": 0.164, "400 K": 0.165, "500 K": 0.165, "600 K": 0.165}, "notes_on_the_results": {"cautions": ["In this cell, some interpolated modes away from Γ are imaginary, and are left out.", "In this cell, halving or doubling the Gaussian changes the value at 300 K by 28%.", "In this cell, halving or doubling the Gaussian changes the value at 100 K by 30%."]}}, "run_times": ["r²SCAN+rVV10 relaxation, perturbation theory and Allen–Feldman sums in our DFT code (100 atoms): 6,482 s on 16 vCPUs (Intel Xeon)."]}